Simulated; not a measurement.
{"formula": "Zr3Pt3As4", "space_group": "I-43d", "property": "effective masses", "method": {"name": "r²SCAN without spin–orbit coupling or phonons, as the bare bands' conductivity masses, averaged over each edge's carriers at 300 K", "program": "The DFT code and BoltzTraP2 26.3.1", "known_error": "In our tests against HSE06 with spin–orbit coupling, r²SCAN's mean masses were 8% off for the electrons of 12 semiconductors and 13% off for the holes of nine, which were mostly too light."}, "notes": ["The distance to the next band is the least at one k-point, among the states within 0.1 eV of the edge.", "Spin–orbit coupling on its heavy atoms can change the masses markedly.", "Coordinates of k are in the reciprocal axes of the conventional cell.", "The remaining notes are on the crystal's structure and ground state.", "The gap in r²SCAN is typically 20 to 30% too narrow, by our tests."], "caution": "Some of these results are doubtful; see the notes after them.", "structure": {"cell": {"a": 9.054}, "sites": [["Zr", "12a", 0.375, 0, 0.25], ["Pt", "12b", 0.875, 0, 0.25], ["As", "16c", 0.0898, 0.0898, 0.0898]], "relaxed_in": "r²SCAN", "starting_structure": "a calculated one from the Open Quantum Materials Database"}, "values": {"electron_mass_mₑ": 1.1, "electron_density_of_states_mass_mₑ": 4.0, "effective_density_of_conduction_states_at_300_K_per_cm3": 2e+20, "conduction_bottom_at": "near k = (0.52, 0, 0)", "distance_to_the_next_conduction_band_eV": 0.0, "hole_mass_mₑ": 1.3, "hole_density_of_states_mass_mₑ": 8.1, "effective_density_of_valence_states_at_300_K_per_cm3": 5.8e+20, "valence_top_at": "near k = (0.72, 0.24, 0.24)", "distance_to_the_next_valence_band_eV": 0.0}, "ground_state": {"method": "r²SCAN", "program": "dft", "energy_above_hull_meV_per_atom": 85, "magnetic_order": "none"}, "notes_on_the_results": {"notes": ["HSE06 puts the conduction bottom at Γ, so the electrons' masses may differ from these."]}, "run_times": {"this_property": ["r²SCAN single point with band energies, 2 runs (20 atoms, 3×3×3 k-mesh): 16 s (bands at 2 k-points) and 36 s (bands at 16 k-points) on 4 vCPUs (Intel Xeon).", "r²SCAN single point with band energies, 5 runs (20 atoms, 3×3×3 k-mesh): from 25 s (bands at 92 k-points) to 86 s (bands at 320 k-points) on 16 vCPUs (AMD EPYC), summing to 4.4 min.", "BoltzTraP2, band interpolation and Boltzmann transport (20 atoms, 12 bands, 521 irreducible k-points): 13 s on 4 vCPUs (AMD EPYC).", "Together these used 75 vCPU-minutes."]}}